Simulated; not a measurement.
{"formula": "Cu2MnGeS4", "space_group": "Pmn2_1", "property": "lattice thermal conductivity", "of": {"temperature_K": 600}, "method": {"name": "the phonons' Boltzmann equation with three-phonon, four-phonon and isotope scattering but none by spins, and wave-like tunnelling between branches, on forces from r²SCAN", "program": "The DFT code, phono3py 4.13 and FourPhonon 1.3, with our own scripts for the force constants", "known_error": "In our tests near 300 K, some in PBEsol, crystals that were too anharmonic for this method or had imaginary modes came out at 0.3 to 4 times the measured value."}, "notes": ["The crystal is taken as perfectly ordered, and any mixing of its elements on one kind of site, as in a solid solution, would usually lower the conductivity, and greatly if their masses differ widely.", "An element's sites are numbered in the order in which the structure lists them.", "Wavevectors q are in the reciprocal axes of the conventional cell.", "The remaining notes are on the crystal's structure and ground state.", "r²SCAN can choose the wrong magnetic order, or give one to a crystal that really has none."], "caution": "Some of these results are doubtful; see the notes after them.", "values": {"conductivity_W_per_m_K": null}, "structure": {"cell": {"a": 7.569, "b": 6.468, "c": 6.216}, "sites": [["Cu", "4b", 0.2495, 0.1734, 0], ["Mn", "2a", 0, 0.3398, 0.4939], ["Ge", "2a", 0, 0.6732, 0.9934], ["S", "2a", 0, 0.3432, 0.8822], ["S", "2a", 0, 0.6865, 0.3552], ["S", "4b", 0.2385, 0.8403, 0.8668]], "relaxed_in": "r²SCAN", "starting_structure": "a calculated one from the Materials Project"}, "ground_state": {"method": "r²SCAN", "program": "dft", "energy_above_hull_meV_per_atom": 0, "magnetic_order": "antiferromagnetic"}, "notes_on_the_results": {"notes": ["The conductivity isn't settled, since in displacements as large as thermal motion's at 600 K the cubic forces are 30.9% of the harmonic ones, and we trust force constants of the lattice at rest only up to 30%. Its phonons' widths are on average 6.5% of their frequencies. The fitted force constants give no imaginary phonon.", "The solution itself came to 2.56 W/(m K), as a mean over directions. That and the figures below may be far off, and count as no values. In our tests, crystals that were too anharmonic mostly came out at 0.4 to 0.9 times their measured conductivities, but CuI at 4 times. The force constants were fitted to the forces in 46 randomly displaced supercells, with Born charges found by perturbation theory with PBEsol+U, on the crystal as relaxed in that, with a U of 3.9 eV on Mn.", "By direction, the solution came to 2.66 W/(m K) along a, 2.28 along b and 2.73 along c.", "The forces are those of the antiferromagnetic state that was calculated, at 0 K. Its spins then have less symmetry than the crystal, so the fit averages the force constants over their domains, and misses the harmonic forces by 0.5%. Heat that the spins carry is left out, and so is their scattering of phonons. That scattering would lower the lattice's part, above all where the spins are disordered. In our test at 300 K, MnF₂, MnO and MnTe, and NiO and Fe₂O₃ with a U, came out at 0.7 to 1.4 times their measured conductivities, but Cr₂O₃ at 3.4 times.", "The heat capacity is 2.12 MJ/(m³ K). In displacements as large as classical thermal motion's, the cubic forces are 31% of the harmonic ones. The strongest bonds set that figure, which says little of a loosely held atom. Over all the modes, most of which carry little heat, the phonons' widths are on average 6.5% of their frequencies. Four-phonon collisions make 25% of the scattering of those that carry the heat.", "Half of the heat is carried by phonons below 38 cm⁻¹, and nine tenths below 66, in a spectrum that reaches 393 and whose widest gap runs from 181 to 242. Half is carried by free paths of over 52 nm, in modes that hold 0.41% of the heat capacity. Half is carried by phonons that are faster than 2.4 km/s, and half by those that live longer than 18 ps. These medians follow whichever modes still carry the heat, so more scattering can raise them.", "By frequency, in steps of 20 cm⁻¹ from zero, the shares of the heat are 13, 39, 35, 6, 1 and 1%, with 5% above 120. By branch, counted from the lowest at each wavevector, the first 6 carry 31, 34, 24, 2, 1 and 1%, and the other 42 together 8%.", "These are the 8 modes with the largest shares of the heat on this mesh of 441 wavevectors, each with its number of equivalent wavevectors, its frequency, speed and lifetime, and their joint share: branch 3 at q = (1/7, 0, 0), ×2, 33 cm⁻¹, 5.1 km/s, 38 ps, 4.5%; branch 3 at q = (1/7, 0, 1/9), ×4, 45 cm⁻¹, 4.8 km/s, 18 ps, 3.4%; branch 3 at q = (0, 1/7, 0), ×2, 37 cm⁻¹, 4.9 km/s, 24 ps, 3.4%; branch 3 at q = (0, 0, 1/9), ×2, 35 cm⁻¹, 5.7 km/s, 21 ps, 2.9%; branch 3 at q = (0, 1/7, 1/9), ×4, 48 cm⁻¹, 4.8 km/s, 14 ps, 2.9%; branch 2 at q = (1/7, 0, 1/9), ×4, 26 cm⁻¹, 2.9 km/s, 40 ps, 2.7%; branch 2 at q = (0, 0, 1/9), ×2, 15 cm⁻¹, 2.4 km/s, 100 ps, 2.6%; branch 2 at q = (0, 1/7, 0), ×2, 18 cm⁻¹, 2.5 km/s, 74 ps, 2.5%. The modes nearest Γ also stand for the longer waves that the mesh misses, so their shares, and those of the lowest frequencies, depend on the mesh. The four-phonon rates are sampled at random, so the lifetime and share of a mode that is scattered mostly that way can be far off.", "It would be 33% higher without four-phonon scattering, the same with one isotope of each element, and the same by relaxation times, which treat every collision as resisting the flow. Tunnelling between modes gives 9% of it, or 0.23 W/(m K), which is left out of the shares of the heat above. Our own correction for the longest sound waves, which phono3py's mesh samples poorly, gives 17% of the conductivity. In grains of 100 nm, whose walls scatter every phonon, it is 1.65 W/(m K), or 64% as much. Of the heat in those grains, tunnelling aside, half is carried below 46 cm⁻¹ and nine tenths below 95, and the lowest three branches carry 83%. With the bulk crystal's tunnelling, the conductivity within such a grain is 1.73 W/(m K) along a, 1.45 along b and 1.76 along c. Tunnelling isn't calculated again for the mean values without four-phonon scattering, with one isotope of each element and in grains, but is held at 0.23 W/(m K).", "By the fitted force constants, the lowest optical mode at Γ is 59 cm⁻¹, moving the atoms mostly along a, with 77% of its kinetic energy on Cu and 23% on S (12% on S1); and the lowest mode of the waves that double the cell, at q = (1/2, 0, 0), is 50 cm⁻¹, with 46% of its kinetic energy on Cu, 28% on S (15% on S3), 16% on Ge and 11% on Mn.", "At 600 K its phonons are strongly damped. Heat then also shifts their frequencies, which is left out, and can change the value by a third or more.", "A separate calculation of its harmonic spectrum, by frozen waves, found no imaginary mode at its own wavevectors.", "The remaining notes are on the crystal's structure and ground state.", "Without a U, the gap in r²SCAN of a compound with moments on an open d shell can be several times too narrow."]}, "run_times": {"this_property": ["Drawing of randomly displaced supercells: 2 s on 4 vCPUs (Intel Xeon).", "r²SCAN single point, 50 runs (spin-polarised): from 49 s (96 atoms, 4 k-points) to 4.9 min (160 atoms, 6 k-points) on 16 vCPUs (AMD EPYC), summing to 82 min.", "PBEsol+U single point (32 atoms, 16 k-points, spin-polarised): 29 s on 4 vCPUs (AMD EPYC).", "PBEsol+U single point, 2 runs (32 atoms, spin-polarised): 45 s (72 k-points) and 52 s (96 k-points) on 16 vCPUs (AMD EPYC).", "PBEsol+U relaxation (32 atoms, 32 k-points, spin-polarised, 6 steps): 40 s on 16 vCPUs (AMD EPYC).", "PBEsol+U single point with band energies, 2 runs (32 atoms, 72 k-points, spin-polarised): 51 s (bands at 13 k-points) and 3.5 min (bands at 102 k-points) on 16 vCPUs.", "PBEsol+U DFPT permittivity and Born charges with their ground state (32 atoms, 50 k-points, 384-point k-mesh for the field's response in a reduced basis, spin-polarised): 24 min on 32 vCPUs (Intel Xeon).", "phono3py and FourPhonon, phonon Boltzmann transport with three-phonon scattering and randomly sampled four-phonon processes, after a fit of force constants to given forces (16 atoms, 441 three-phonon q-points): 3.2 min on 16 vCPUs (AMD EPYC).", "Together these used 37 vCPU-hours."]}}